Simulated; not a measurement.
{"formula": "La4RuPt2", "space_group": "Pbam", "property": "plasma frequency and Fermi velocity", "method": {"name": "r²SCAN", "program": "The DFT code and BoltzTraP2 26.3.1", "known_error": "In our tests on 28 metals, its plasma frequencies missed the measured ones by 13% in the median and were mostly too high, most of all in the magnets Fe and FeSn, at 1.7 and 2.6 times the measured."}, "notes": ["BoltzTraP2 interpolated the bands from 1632 irreducible k-points. The sums over the Fermi surface are at 300 K, without spin–orbit coupling. The plasma frequency is Drude's, unscreened. All electrons are taken to have one mean free path λ, which isn't calculated. Correlations that make electrons heavier are left out."], "values": {"plasma_frequency_eV": 2.39, "rms_fermi_velocity_1e5_m_per_s": 3.25, "resistivity_times_mean_free_path_1e-16_ohm_m2": 30.7, "lowest_plasma_frequency_eV": 2.32, "highest_plasma_frequency_eV": 2.42, "resistivity_times_mean_free_path_along_best_axis_1e-16_ohm_m2": 29.5, "resistivity_times_mean_free_path_along_worst_axis_1e-16_ohm_m2": 33.3}, "structure": {"cell": {"a": 7.468, "b": 12.326, "c": 4.345}, "sites": [["La", "4g", 0.128, 0.2068, 0], ["La", "4h", 0.2442, 0.9549, 0.5], ["Ru", "2a", 0, 0, 0], ["Pt", "4h", 0.0914, 0.6879, 0.5]], "relaxed_in": "r²SCAN", "starting_structure": "a calculated one from the Alexandria database"}, "ground_state": {"method": "r²SCAN", "program": "dft", "energy_above_hull_meV_per_atom": 27, "magnetic_order": "none"}, "notes_on_the_results": {"notes": ["The plasma frequency is 2.42 eV along a, 2.42 along b and 2.32 along c, with a root mean square of 2.39. On their own k-mesh, these sums have 0.59 states per eV and atom at the Fermi level.", "The resistivity times λ is 29.5 × 10⁻¹⁶ Ω m² along b, 29.6 along a and 33.3 along c, with a harmonic mean of 30.7."]}, "run_times": {"this_property": ["r²SCAN single point with band energies, 10 runs (14 atoms, 112 k-points): from 17 s (bands at 42 k-points) to 69 s (bands at 816 k-points) on 16 vCPUs (AMD EPYC), summing to 7.3 min.", "BoltzTraP2, band interpolation and Boltzmann transport, 5 runs (14 atoms, 8 bands): from 2 s (42 irreducible k-points) to 14 s (1,632 irreducible k-points) on 4 vCPUs (Intel Xeon), summing to 24 s.", "Together these used 2.0 vCPU-hours."]}}